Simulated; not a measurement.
{"material": "amorphous Si₉₂B₈ oxide", "family": "silicate glasses and oxynitrides", "design": {"base": "Si", "second": "B", "second_percent": 8, "third": null, "third_percent": 0, "fourth": null, "fourth_percent": 0, "nitrogen": 0}, "nominal_atomic_percent": {"B": 2.7, "O": 66.22, "Si": 31.08}, "method": "One cell of this glass, which learned potentials quenched from the melt and DFT then relaxed. One cell's values scatter about the glass's. Springs kept the hot anions from pairing. So fast a quench leaves more disorder than a real glass has, and the composition may really crystallise or unmix. VASP then calculated the cells in r²SCAN+rVV10 at one k-point, without spin. A cell counts as relaxed if no force is over 0.15 eV/Å. A learned potential proposes how the ions follow a strain or a field, and directions in which it slides are pinned. That can leave one cell's modulus a fifth too high. The moduli are Voigt's averages, an upper bound. Neighbours are counted within 1.32 times the cation's usual distance to its three nearest anions, and their means are over the cations. The mean bond length averages each kind of bond's median. The formation energy is from the elements' crystals and molecules, whose runs had their own cutoff and k-meshes, with no correction. The electrons' responses are plain r²SCAN's. The spectrum is of independent electrons on a finer mesh, with the empty bands raised by HSE06's shift. Tauc's line is fitted where α is 30,000 to 200,000 per cm, and no gap is given where it ends well below the cells' lowest transitions. The index is at 633 nm, from ε∞ in a finite field, with that spectrum's dispersion.", "check_against_measurements": {"summary": "Against measurements on dense films and bulk glasses of oxides and oxynitrides, this method's mean error, and its root-mean-square error in a change, were: density 1% low and 5% (45 cases); Young's modulus 18% low and 21% (29 cases); index 1% high and 3% (34 cases); dielectric constant κ 3% low and 37% (76 cases); Tauc gap 13% low and 23% (31 cases, and 1 with no value). Over amorphous materials of all sorts, they were 1% high and 2% for 50 bond lengths, and 1% high and 13% for 53 coordination numbers. No formation energy or thermal conductivity was compared.", "properties": {"density": {"bar": "met", "least_change_taken_as_resolved": "12%"}, "Young's modulus": {"bar": "missed, with an error in a change of 21% (23% among films), against a bar of 11% and 64% for predicting no change", "least_change_taken_as_resolved": "26%"}, "refractive index": {"bar": "missed, with an error in a change of 4.1% among films, against a bar of 3.5% and 19% for predicting no change", "least_change_taken_as_resolved": "7%"}, "dielectric constant κ": {"bar": "missed, with an error in a change of 37% (45% among films), against a bar of 15% and 90% for predicting no change", "least_change_taken_as_resolved": "57%"}, "Tauc gap": {"bar": "missed, with an error in a change of 23%, against a bar of 9% and 39% for predicting no change", "least_change_taken_as_resolved": "26%"}, "mean bond length": {"bar": "missed, with an error in a change of 2.7% among films, against a bar of 2% and 22% for predicting no change", "least_change_taken_as_resolved": "4%"}, "mean coordination number": {"bar": "missed, with an error in a change of 13% (15% among films), against a bar of 10% and 69% for predicting no change", "least_change_taken_as_resolved": "17%"}}}, "atoms_in_the_cell": {"B": 4, "O": 66, "Si": 30}, "density_g_per_cm3": 2.065, "youngs_modulus_gpa": 60.608, "mean_coordination": 3.882, "mean_bond_length_angstrom": 1.596, "formation_energy_ev_per_atom": -2.934, "bulk_modulus_gpa": 36.841, "shear_modulus_gpa": 24.722, "failures": [], "structure_from_the_learned_potential": {"cubic_cell_side_angstrom": 11.606, "positions_angstrom": {"B": [[2.619, 3.588, 6.108], [11.286, 2.631, 8.57], [6.516, 5.137, 0.346], [3.523, 8.649, 5.387]], "O": [[3.055, 4.851, 5.916], [6.085, 5.371, 1.628], [8.309, 10.722, 2.062], [4.035, 9.459, 4.43], [3.373, 7.313, 5.144], [0.445, 1.237, 6.513], [7.023, 3.942, 3.65], [2.684, 0.669, 5.696], [6.717, 6.395, 8.518], [10.484, 6.228, 11.563], [7.139, 1.374, 7.275], [8.011, 1.534, 3.149], [9.884, 10.016, 10.417], [8.675, 8.042, 0.314], [1.945, 7.371, 8.073], [4.523, 7.744, 8.291], [6.428, 9.352, 3.435], [11.059, 10.628, 3.768], [1.425, 1.875, 11.562], [8.5, 10.367, 4.592], [0.875, 2.872, 9.192], [10.324, 0.894, 2.094], [10.556, 3.62, 7.932], [11.072, 10.538, 7.95], [10.469, 8.986, 5.668], [9.749, 6.589, 4.741], [2.915, 11.379, 11.115], [9.942, 0.049, 6.059], [5.62, 2.226, 2.34], [6.058, 1.921, 4.975], [5.513, 2.804, 9.046], [3.368, 1.187, 1.575], [2.974, 9.589, 9.17], [11.217, 6.857, 6.969], [1.739, 3.094, 5.188], [4.8, 5.415, 3.931], [10.681, 1.375, 8.574], [0.957, 4.406, 11.341], [8.28, 8.248, 9.382], [7.767, 5.58, 11.542], [8.207, 1.046, 0.486], [3.272, 3.401, 10.378], [10.128, 4.014, 10.378], [7.042, 0.872, 9.817], [9.161, 6.026, 2.133], [5.685, 0.32, 0.489], [1.078, 11.434, 1.609], [5.279, 6.025, 6.438], [0.268, 5.806, 9.335], [9.122, 5.712, 8.707], [2.511, 0.477, 8.499], [3.155, 9.203, 6.582], [0.778, 10.685, 10.095], [11.391, 8.32, 9.204], [4.748, 0.814, 7.188], [6.0, 11.003, 5.475], [7.392, 10.21, 11.04], [3.032, 2.799, 7.166], [8.637, 7.522, 6.923], [7.216, 6.474, 3.825], [4.985, 11.437, 3.04], [0.777, 1.214, 3.778], [5.677, 4.487, 11.083], [8.861, 8.361, 3.047], [8.062, 3.222, 8.89], [4.421, 5.191, 8.868]], "Si": [[0.39, 7.077, 8.371], [7.082, 0.188, 11.267], [3.194, 1.16, 7.185], [10.026, 7.483, 6.075], [9.375, 4.136, 8.936], [11.156, 9.893, 9.432], [6.26, 5.307, 3.236], [2.318, 10.961, 9.675], [6.024, 0.856, 6.2], [4.92, 0.867, 1.812], [5.207, 6.314, 8.025], [8.548, 9.127, 10.711], [6.685, 2.379, 3.552], [8.188, 6.989, 8.383], [4.12, 5.891, 5.319], [6.934, 2.067, 8.748], [8.759, 6.817, 3.481], [0.008, 0.202, 2.783], [10.036, 10.403, 5.034], [5.345, 10.334, 4.139], [9.004, 6.465, 0.576], [1.374, 1.518, 5.219], [1.679, 3.143, 10.594], [4.722, 3.958, 9.871], [3.12, 8.47, 8.032], [11.278, 5.138, 10.684], [7.987, 9.677, 3.24], [8.733, 0.683, 1.968], [2.157, 0.632, 0.672], [10.911, 0.402, 7.3]]}}, "structure_relaxed_by_dft": {"cubic_cell_side_angstrom": 11.601, "positions_angstrom": {"B": [[2.617, 3.59, 6.114], [11.276, 2.63, 8.567], [6.513, 5.131, 0.34], [3.517, 8.655, 5.384]], "O": [[3.054, 4.852, 5.91], [6.094, 5.363, 1.627], [8.316, 10.712, 2.049], [4.029, 9.467, 4.424], [3.402, 7.312, 5.159], [0.442, 1.219, 6.518], [7.034, 3.94, 3.654], [2.687, 0.675, 5.697], [6.714, 6.403, 8.52], [10.478, 6.225, 11.56], [7.143, 1.371, 7.267], [8.001, 1.517, 3.148], [9.884, 10.01, 10.438], [8.663, 8.042, 0.326], [1.945, 7.366, 8.071], [4.522, 7.745, 8.244], [6.424, 9.345, 3.419], [11.053, 10.626, 3.769], [1.421, 1.866, 11.545], [8.492, 10.371, 4.579], [0.873, 2.871, 9.183], [10.324, 0.897, 2.096], [10.544, 3.619, 7.929], [11.049, 10.529, 7.957], [10.456, 8.981, 5.665], [9.744, 6.577, 4.743], [2.921, 11.371, 11.116], [9.925, 0.049, 6.061], [5.614, 2.24, 2.342], [6.048, 1.917, 4.971], [5.506, 2.807, 9.026], [3.363, 1.2, 1.572], [2.977, 9.584, 9.162], [11.211, 6.851, 6.97], [1.722, 3.095, 5.208], [4.801, 5.401, 3.926], [10.669, 1.374, 8.573], [0.961, 4.399, 11.339], [8.281, 8.252, 9.386], [7.761, 5.583, 11.526], [8.209, 1.051, 0.479], [3.271, 3.389, 10.362], [10.124, 4.008, 10.377], [7.036, 0.877, 9.807], [9.147, 6.017, 2.131], [5.682, 0.338, 0.487], [1.082, 11.426, 1.612], [5.295, 5.99, 6.433], [0.27, 5.798, 9.334], [9.118, 5.718, 8.717], [2.516, 0.482, 8.503], [3.118, 9.212, 6.57], [0.784, 10.676, 10.089], [11.38, 8.314, 9.202], [4.755, 0.797, 7.188], [6.004, 10.991, 5.465], [7.384, 10.213, 11.035], [3.049, 2.799, 7.167], [8.632, 7.522, 6.923], [7.21, 6.475, 3.828], [4.992, 11.439, 3.03], [0.779, 1.213, 3.782], [5.673, 4.472, 11.077], [8.863, 8.355, 3.049], [8.054, 3.226, 8.884], [4.418, 5.2, 8.87]], "Si": [[0.391, 7.071, 8.372], [7.077, 0.198, 11.259], [3.205, 1.159, 7.189], [10.022, 7.477, 6.073], [9.367, 4.14, 8.936], [11.147, 9.886, 9.44], [6.263, 5.301, 3.233], [2.324, 10.956, 9.674], [6.028, 0.847, 6.194], [4.915, 0.881, 1.81], [5.211, 6.31, 8.015], [8.541, 9.128, 10.719], [6.684, 2.378, 3.553], [8.185, 6.995, 8.387], [4.127, 5.881, 5.316], [6.929, 2.071, 8.737], [8.756, 6.81, 3.482], [0.013, 0.202, 2.785], [10.027, 10.4, 5.032], [5.344, 10.33, 4.126], [8.995, 6.462, 0.574], [1.368, 1.516, 5.226], [1.678, 3.138, 10.582], [4.718, 3.957, 9.86], [3.113, 8.472, 8.017], [11.276, 5.133, 10.685], [7.984, 9.671, 3.229], [8.734, 0.683, 1.962], [2.156, 0.631, 0.671], [10.894, 0.398, 7.304]]}}, "run_times": ["melt and quench on the learned potential PET-MAD-S 1.6 (with VASP's single points, to correct its pressure), 4 runs (98 to 100 atoms): 3,069 to 5,239 s each on 4 vCPUs (AMD EPYC, Intel Xeon).", "r²SCAN+rVV10 relaxation in VASP, 6 runs (98 to 101 atoms): 222 to 827 s each on 16 vCPUs (AMD EPYC, Intel Xeon).", "r²SCAN response to a field in VASP, 3 runs (98 to 101 atoms): 1,508 to 1,737 s each on 16 vCPUs (AMD EPYC).", "r²SCAN response to a field in VASP (again, by damped steps, as the Born charges had missed their sum rule), 2 runs (98 to 100 atoms): 2,055 to 2,941 s each on 16 vCPUs (AMD EPYC).", "r²SCAN+rVV10 force constants in VASP, 3 runs (98 to 101 atoms): 495 to 812 s each on 16 vCPUs (AMD EPYC, Intel Xeon).", "r²SCAN+rVV10 elastic constants in VASP, 5 runs (98 to 101 atoms): 602 to 1,270 s each on 16 vCPUs (AMD EPYC, Intel Xeon).", "HSE06 levels in VASP, 3 runs (98 to 101 atoms): 121 to 151 s each on 16 vCPUs (Intel Xeon).", "r²SCAN optical spectrum in VASP, 3 runs (98 to 101 atoms): 344 to 772 s each on 16 vCPUs (AMD EPYC, Intel Xeon).", "melt and quench on the learned potential PET-MAD-S 1.6, 2 runs (101 atoms): 8,902 to 8,939 s each on 4 vCPUs (AMD EPYC)."]}